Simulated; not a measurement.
{"formula": "Cs4CdNi3F12", "space_group": "R-3m", "property": "band gap", "method": {"name": "HSE06, without phonons or spin–orbit coupling", "program": "dft", "known_error": "In our tests on 44 magnetic insulators of 3d metals, HSE06 missed the measured gap, mostly an edge of absorption, by 0.7 eV on average, and was usually too wide."}, "notes": ["Whether the gap is direct is judged in the zone of the magnetic cell, which is twice as large as the crystal's primitive cell and folds its bands.", "Excitations within a partly filled d shell can absorb light far below this gap.", "The remaining notes are on the crystal's structure and ground state.", "r²SCAN+U can choose the wrong magnetic order, or give one to a crystal that really has none."], "structure": {"cell": {"a": 6.208, "c": 30}, "sites": [["Cs", "6c", 0, 0, 0.1298], ["Cs", "6c", 0, 0, 0.2859], ["Cd", "3a", 0, 0, 0], ["Ni", "3b", 0, 0, 0.5], ["Ni", "6c", 0, 0, 0.4102], ["F", "18h", 0.1414, 0.8586, 0.4562], ["F", "18h", 0.1591, 0.8409, 0.6251]], "relaxed_in": "r²SCAN+U (U = 2.4 eV on Ni)", "starting_structure": "a measured one from the Crystallography Open Database"}, "values": {"band_gap_eV": 5.9, "gap_type": "direct", "least_direct_gap_eV": 5.9, "sizes_of_the_largest_moments_within_atomic_spheres_μB": {"Ni": 1.76}}, "ground_state": {"method": "r²SCAN+U", "program": "dft", "energy_above_hull_meV_per_atom": 0, "band_gap_eV": 4.87, "magnetic_order": "antiferromagnetic"}, "run_times": {"this_property": ["HSE06 single point with band energies (40 atoms, 12 k-points, bands at 7 k-points, spin-polarised): 99 s on 32 vCPUs (AMD EPYC)."]}}